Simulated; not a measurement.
{"formula": "Rb3ZnH5", "space_group": "I4/mcm", "property": "lattice thermal conductivity", "of": {"temperature_K": 600}, "method": {"name": "the phonons' Boltzmann equation with three-phonon, four-phonon and isotope scattering, and wave-like tunnelling between branches, on forces from r²SCAN", "program": "The DFT code, phono3py 4.13 and FourPhonon 1.3, with our own scripts for the force constants", "known_error": "In our tests near 300 K, some in PBEsol, crystals that were too anharmonic for this method or had imaginary modes came out at 0.3 to 4 times the measured value."}, "notes": ["The crystal is taken as perfectly ordered, and any mixing of its elements on one kind of site, as in a solid solution, would usually lower the conductivity, and greatly if their masses differ widely.", "An element's sites are numbered in the order in which the structure lists them.", "Wavevectors q are in the reciprocal axes of the conventional cell.", "The remaining notes are on the crystal's structure and ground state.", "The gap in r²SCAN is typically 20 to 30% too narrow, by our tests."], "caution": "Some of these results are doubtful; see the notes after them.", "structure": {"cell": {"a": 7.833, "c": 11.616}, "sites": [["Rb", "4a", 0, 0, 0.25], ["Rb", "8h", 0.1787, 0.6787, 0], ["Zn", "4b", 0, 0.5, 0.25], ["H", "4c", 0, 0, 0], ["H", "16l", 0.1201, 0.6201, 0.334]], "relaxed_in": "r²SCAN", "starting_structure": "a calculated one from the Materials Project"}, "values": {"conductivity_W_per_m_K": null}, "ground_state": {"method": "r²SCAN", "program": "dft", "energy_above_hull_meV_per_atom": 0, "magnetic_order": "none"}, "notes_on_the_results": {"notes": ["The conductivity isn't settled, since in displacements as large as thermal motion's at 600 K the cubic forces are 40.1% of the harmonic ones, and we trust force constants of the lattice at rest only up to 30%. The fitted force constants give no imaginary phonon.", "Its phonons' widths are on average 36.1% of their frequencies, counting none as over 100%, where we trust this perturbation theory only up to 8%. Without four-phonon scattering, whose calculated rates are unsure once they are so high, the mean width would be 16.6%. The solution itself came to 0.62 W/(m K), as a mean over directions. That and the figures below may be far off, and count as no values. In our tests, crystals that were too anharmonic mostly came out at 0.4 to 0.9 times their measured conductivities, but CuI at 4 times. The force constants were fitted to the forces in 66 randomly displaced supercells, with Born charges found by perturbation theory with r²SCAN.", "By direction, the solution came to 0.58 W/(m K) in the plane of a and b, and 0.68 along c.", "The heat capacity is 1.77 MJ/(m³ K). In displacements as large as classical thermal motion's, the cubic forces are 40% of the harmonic ones. The strongest bonds set that figure, which says little of a loosely held atom. Over all the modes, most of which carry little heat, the phonons' widths are on average 36.1% of their frequencies, and would be 16.6% without four-phonon scattering. Four-phonon collisions make 39% of the scattering of those that carry the heat.", "Half of the heat is carried by phonons below 34 cm⁻¹, and nine tenths below 96, in a spectrum that reaches 1550 and whose widest gap runs from 759 to 1446. Half is carried by free paths of over 1.8 nm, in modes that hold 1.3% of the heat capacity. Half is carried by phonons that are faster than 1.6 km/s, and half by those that live longer than 1.4 ps. These medians follow whichever modes still carry the heat, so more scattering can raise them.", "By frequency, in steps of 50 cm⁻¹ from zero, the shares of the heat are 61, 29, 3, 0, 0, 1 and 1%, with 5% above 350. By branch, counted from the lowest at each wavevector, the first 6 carry 20, 23, 10, 2, 7 and 1%, and the other 48 together 37%.", "These are the 8 modes with the largest shares of the heat on this mesh of 490 wavevectors, each with its number of equivalent wavevectors, its frequency, speed and lifetime, and their joint share: branch 2 at q = (1/7, 0, 1/5), ×8, 17 cm⁻¹, 1.9 km/s, 5.2 ps, 4.0%; branch 1 at q = (1/7, 0, 0), ×4, 12 cm⁻¹, 1.9 km/s, 6.9 ps, 3.4%; branch 2 at q = (1/7, 0, 0), ×4, 12 cm⁻¹, 1.9 km/s, 6.7 ps, 3.3%; branch 3 at q = (1/7, 0, 0), ×4, 17 cm⁻¹, 2.8 km/s, 2.6 ps, 2.6%; branch 3 at q = (0, 0, 1/5), ×2, 19 cm⁻¹, 3.3 km/s, 3.7 ps, 2.3%; branch 1 at q = (1/7, 0, 1/5), ×8, 14 cm⁻¹, 1.7 km/s, 3.7 ps, 2.2%; branch 2 at q = (1/7, 1/7, 1/5), ×8, 19 cm⁻¹, 1.7 km/s, 4.0 ps, 2.2%; branch 3 at q = (1/7, 1/7, 0), ×4, 26 cm⁻¹, 2.9 km/s, 2.2 ps, 2.1%. The modes nearest Γ also stand for the longer waves that the mesh misses, so their shares, and those of the lowest frequencies, depend on the mesh. The four-phonon rates are sampled at random, so the lifetime and share of a mode that is scattered mostly that way can be far off.", "It would be 22% higher without four-phonon scattering, the same with one isotope of each element, and the same by relaxation times. Tunnelling between modes gives 78% of it, or 0.48 W/(m K), which is left out of the shares of the heat above. Our own correction for the longest sound waves, which phono3py's mesh samples poorly, gives 3% of the conductivity. In grains of 100 nm, whose walls scatter every phonon, it is 0.61 W/(m K), or 98% as much. That includes 0.48 W/(m K) of tunnelling, which was calculated again with the walls' scattering added to the modes' widths. Of the heat in those grains, tunnelling aside, half is carried below 38 cm⁻¹ and nine tenths below 100, and the lowest three branches carry 51%. With tunnelling, the conductivity within such a grain is 0.58 W/(m K) along a, 0.58 along b and 0.67 along c. Tunnelling isn't calculated again for the mean values without four-phonon scattering and with one isotope of each element, but is held at 0.48 W/(m K).", "By the fitted force constants, the lowest optical mode at Γ is 28 cm⁻¹, with 91% of its kinetic energy on Rb (46% on Rb2 and 45% on Rb1); and the lowest mode of the waves that double the cell, at q = (1/2, 0, 1/2), is 34 cm⁻¹, with 88% of its kinetic energy on Rb (46% on Rb1 and 42% on Rb2) and 11% on Zn. Under 40 cm⁻¹ the fit can be off by tens of cm⁻¹, and can hide a weak instability. A mode can be low because its atoms are heavy, so these shares needn't show which atom is held most loosely.", "At 600 K its phonons are strongly damped. Heat then also shifts their frequencies, which is left out, and can change the value by a third or more. The widths and the four-phonon share may be too high, and the conductivity too low, since the crystal has stiff bonds, with phonons up to 1550 cm⁻¹, and where such bonds swing, as in a molecular ion, this method can overstate four-phonon scattering. Hydrogen's zero-point motion is large, and its effect on the force constants is left out. In our test, r²SCAN gave LiH 1.5 times its measured conductivity, and NaH 3 times a pressed pellet's.", "A separate calculation of its harmonic spectrum, by frozen waves, found no imaginary mode at its own wavevectors."]}, "run_times": {"this_property": ["Drawing of randomly displaced supercells: 1 s on 4 vCPUs (AMD EPYC).", "r²SCAN single point, 62 runs: from 8 s (72 atoms, 4 k-points) to 25 s (90 atoms, 12 k-points) on 16 vCPUs (AMD EPYC), summing to 14 min.", "r²SCAN single point, 8 runs (54 atoms, 4 k-points): 15 to 19 s each on 4 vCPUs (AMD EPYC), summing to 2.3 min.", "r²SCAN DFPT permittivity and Born charges with their ground state (18 atoms, 3×3×3 k-mesh, further k-points of its own for the field's response): 10 s on 16 vCPUs (AMD EPYC).", "phono3py and FourPhonon, phonon Boltzmann transport with three-phonon scattering and randomly sampled four-phonon processes, after a fit of force constants to given forces (18 atoms, 490 three-phonon q-points): 3.4 min on 16 vCPUs (AMD EPYC).", "Together these used 4.9 vCPU-hours."]}}